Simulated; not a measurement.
{"compound": "Hf(C17H33N2Si2)(Me)", "formula": "C18H36HfN2Si2", "g_per_mol": 515.2, "ligands_with_charges_guessed_from_their_bond_lengths": {"C17H33N2Si2": "CC(C)(C)[N-][Si](C)(C)c1cc[c-]([Si](C)(C)[N-]C(C)(C)C)c1, bound by 5 C and 2 N in the start", "Me": "[CH3-], bound by 1 C in the start"}, "crystal": "This packing is hypothetical. The start is the measured structure of Zr(C17H33N2Si2)(Me) (at 200 K, Cano et al., 2005, doi:10.1021/om048984e; COD 1100798), with its Zr replaced by Hf. A real crystal of the compound, if there is one, may pack or join in another way, which would probably make it less volatile. As it's used here, it's in P2_1/c and is made of molecules, with 4 C18H36HfN2Si2 in a primitive cell.", "method": "Plane-wave PAW DFT in VASP 6.6.1, at 520 eV, without spin–orbit coupling. rev-vdW-DF2 relaxed the crystal, with its cell and in its starting symmetry unless a mode at Γ proved clearly unstable, and the free molecule. r²SCAN-D4, r²SCAN+rVV10 and, in all but the dearest crystals, PBE0-D4 are single points on those structures. The compound is taken to stay this crystal and to evaporate whole: melting, other crystal forms, the loss of a ligand and decomposition weren't calculated, so a value doesn't show that it can be sublimed. Each molecule is in a cube that keeps it over 9 Å from its images, with a dipole correction. The crystal's k-mesh is 2×2×1 for its energies, in a primitive cell of 11.0×13.8×15.0 Å, and repeats over at least 10.5 Å for its relaxation. PBE0's exact exchange is cut off at 7 Å in both phases. No larger or smaller molecule was tried in the vapour. Its vibrations weren't calculated, so it has no vapour pressure, and the crystal's stability is untested.", "known_errors": ["In a check against measurements, rev-vdW-DF2 met our marks for enthalpies and temperatures, but missed our mark for changes between like compounds. They're mostly halides, carbonyls, cyclopentadienyls and β-diketonates, with no amide or alkoxide. Some vibrations, single points and gases' shapes were redone after its first scores.", "On 69 measured crystals the enthalpy's mean error was 13% in rev-vdW-DF2, 13% in r²SCAN-D4, 19% in r²SCAN+rVV10 and 11% in PBE0-D4, with biases of +8%, +3%, +17% and +3%. Part of that is the measurements', as two of one compound differ by 13% on average, in the 39 that have several. In rev-vdW-DF2 the change between 92 like pairs was off by 14 kJ/mol (81% of its mean size), with the right sign in 40 of the 53 changes of 10 kJ/mol or more.", "On 29, the kelvins at which a measured pressure is reached were off by 8%, 12%, 8% and 12%, in that order of methods, and the pressures by a mean 1.0, 1.6, 1.0 and 1.7 powers of ten. For the 16 metal-organics, hypothetical packings included, log10 of the calculated pressure over the measured one averaged +1.2, +1.9, +0.1 and +2.4, and 9 M(acac)3's entropies of sublimation were 12 to 20% too high, which r²SCAN+rVV10's high enthalpies offset.", "Hypothetical packings were off by 24% in 25 enthalpies and 15% in 6 temperatures, in rev-vdW-DF2. The worst temperature, ZrBr4's, was off by -44%.", "A second DFT program, our DFT code, repeated 44 early crystals' static energies on the same structures. It differed by a mean 1.5% in r²SCAN+rVV10, but was always lower in rev-vdW-DF2: by 4 to 7% for compounds with carbon, and by up to 18% for halides.", "In small crystals, 680 eV (six tested) or finer grids (five) moved the static energies by 0.6% at most. Another 3 Å on the least vacuum and the mesh's least repeat (eleven) moved them by up to 0.3%, or 2% in SbI3. A larger cell for the vibrations moved six crystals' entropies by up to 1.6%, and their lowest optical modes by up to 7%, but in 39 whose first cell had forces of over 0.04 eV/Å it moved the entropy by up to 6%, and in 17 of those a low mode by 10 to 58%. ", "For a random 30 early molecules of over 35 atoms, a longer search of the gas's shapes, from another seed, gained at most 0.6 kJ/mol (0.3% of the static energy). "], "spin": {"net_unpaired_electrons": "0", "about": "No other spin of the crystal's own molecule was calculated."}, "sublimation": [{"change": "Hf(C17H33N2Si2)(Me), crystal → Hf(C17H33N2Si2)(Me), gas", "static_energy_kJ_per_mol": {"rev-vdW-DF2": 124.7, "r²SCAN-D4": 105.8, "r²SCAN+rVV10": 124.9, "PBE0-D4": 103.1, "range": "21.8 kJ/mol, 19% of their mean size"}, "enthalpy_at_298_K_kJ_per_mol_guessed_as_2RT_less": {"rev-vdW-DF2": 119.8, "r²SCAN-D4": 100.9, "r²SCAN+rVV10": 119.9, "PBE0-D4": 98.2, "range": "21.7 kJ/mol, 20% of their mean size"}}], "parts_of_the_first_static_energy_kJ_per_mol": {"parting_the_rigid_molecules_in_rev-vdW-DF2": 128.9, "their_relaxing_in_the_gas_in_rev-vdW-DF2": -4.2, "the_D4_term_of_r²SCAN-D4": 78.4, "the_D4_term_of_PBE0-D4": 122.2}, "in_rev-vdW-DF2": {"mean_bonds_Å": {"relaxed_crystal": {"Hf–N": 2.098, "Hf–C": 2.418}, "gas": {"Hf–N": 2.098, "Hf–C": 2.418}}, "crystal": {"density_g_per_cm3": 1.566, "short_contacts_between_molecules_Å": {"C···C": 3.08, "C···H": 2.72, "H···H": 2.22}, "space_group": "P2_1/c", "hall_symbol": "-P 2ybc", "cell_Å_and_degrees": [11.005, 13.828, 15.776, 90.0, 114.472, 90.0], "fractional_sites": "Hf 0.5196 0.0817 0.2628; Si 0.2235 0.1287 0.1866; Si 0.7315 0.1622 0.4424; N 0.3519 0.1310 0.1478; N 0.7118 0.1419 0.3273; C 0.4620 0.1284 0.0417; C 0.3205 0.2692 0.0412; C 0.2151 0.1083 0.9779; C 0.8154 0.0850 0.2242; C 0.7835 0.2636 0.2435; C 0.9560 0.1682 0.3712; C 0.3360 0.1589 0.0533; C 0.8147 0.1644 0.2922; C 0.1015 0.0261 0.1376; C 0.1289 0.2446 0.1754; C 0.7611 0.2920 0.4820; C 0.8536 0.0792 0.5322; C 0.5507 0.9287 0.2284; C 0.3912 0.0100 0.3459; C 0.5247 0.0207 0.4125; C 0.4418 0.1711 0.3607; C 0.3373 0.1036 0.3114; C 0.5592 0.1214 0.4226; H 0.4773 0.0496 0.0510; H 0.5501 0.1661 0.0933; H 0.4566 0.1477 0.9725; H 0.4079 0.3050 0.0950; H 0.2306 0.2947 0.0487; H 0.3131 0.2918 0.9721; H 0.2246 0.0290 0.9858; H 0.2067 0.1274 0.9077; H 0.1210 0.1300 0.9817; H 0.7173 0.0769 0.1651; H 0.8420 0.0148 0.2606; H 0.8885 0.1014 0.1951; H 0.8578 0.2838 0.2164; H 0.6838 0.2638 0.1851; H 0.7840 0.3198 0.2933; H 0.9646 0.2253 0.4222; H 0.0305 0.1843 0.3432; H 0.9827 0.0983 0.4076; H 0.0165 0.0460 0.0724; H 0.0607 0.0035 0.1877; H 0.1509 0.9630 0.1229; H 0.0672 0.2634 0.1022; H 0.1962 0.3059 0.2080; H 0.0608 0.2365 0.2103; H 0.8571 0.3201 0.4861; H 0.6813 0.3393 0.4344; H 0.7621 0.2986 0.5520; H 0.8332 0.0037 0.5077; H 0.8406 0.0842 0.5979; H 0.9588 0.0947 0.5481; H 0.6321 0.8936 0.2878; H 0.5799 0.9282 0.1691; H 0.4614 0.8824 0.2095; H 0.3397 0.9413 0.3219; H 0.5920 0.9617 0.4485; H 0.4373 0.2483 0.3446"}, "gas": {"Hf(C17H33N2Si2)(Me)": {"search": "The learned potential OrbMol-v2 relaxed 24 shaken starts, with any groups turned, and no other isomer tried. DFT relaxed the shape that it has in the crystal's start, and the potential's lowest. They ended within 0.3 kJ/mol.", "ligand_atoms_at_bonding_distance": "Hf has 6 C and 2 N", "dipole_D": 1.68, "structure_Å": "Hf 0.166 0.341 0.358; Si -0.034 1.624 -2.392; Si 1.604 -2.297 0.844; N -1.097 1.279 -1.034; N 0.014 -1.603 1.126; C -2.950 2.056 0.402; C -3.348 0.331 -1.396; C -2.915 2.722 -1.981; C -2.123 -1.269 2.279; C -1.811 -3.233 0.763; C -0.634 -3.140 2.978; C -2.549 1.589 -1.006; C -1.112 -2.307 1.777; C 0.276 3.443 -2.763; C -0.469 0.720 -3.984; C 1.623 -3.894 -0.149; C 2.681 -2.506 2.373; C 0.261 1.692 2.144; C 2.210 1.443 -0.515; C 2.651 0.407 0.348; C 1.551 -0.548 -1.405; C 1.499 0.864 -1.619; C 2.230 -0.856 -0.184; H -4.030 2.269 0.455; H -2.396 2.969 0.671; H -2.728 1.294 1.165; H -3.074 0.003 -2.411; H -4.433 0.522 -1.373; H -3.128 -0.499 -0.706; H -2.379 3.648 -1.724; H -3.995 2.929 -1.932; H -2.679 2.454 -3.023; H -2.516 -0.680 1.434; H -1.654 -0.585 3.004; H -2.989 -1.749 2.762; H -2.684 -3.729 1.217; H -2.153 -2.653 -0.109; H -1.123 -4.012 0.403; H -1.490 -3.611 3.486; H -0.105 -2.504 3.705; H 0.046 -3.946 2.660; H -0.547 3.912 -3.321; H 1.190 3.532 -3.373; H 0.430 4.019 -1.837; H 0.334 0.860 -4.727; H -1.404 1.089 -4.433; H -0.587 -0.361 -3.811; H 1.215 -4.743 0.422; H 1.041 -3.803 -1.079; H 2.662 -4.145 -0.421; H 2.648 -1.606 3.008; H 3.728 -2.667 2.066; H 2.378 -3.363 2.992; H 0.999 1.362 2.897; H -0.724 1.715 2.650; H 0.507 2.736 1.881; H 2.335 2.510 -0.334; H 3.170 0.553 1.295; H 1.015 -1.282 -2.012"}}}, "run_times": ["r²SCAN single point on a molecule, to choose its spin, in VASP (59 atoms): 94 s on 16 vCPUs (AMD EPYC).", "rev-vdW-DF2 relaxation of a crystal and its cell in VASP (236 atoms): 1,442 s on 32 vCPUs (AMD EPYC).", "single points on a crystal, up to r²SCAN+rVV10, in VASP (236 atoms): 504 s on 32 vCPUs (AMD EPYC).", "single points on a crystal, up to PBE0, in VASP (236 atoms): 3,717 s on 32 vCPUs (AMD EPYC).", "rev-vdW-DF2 single point on a molecule in its crystal's shape, in VASP (59 atoms): 132 s on 16 vCPUs (AMD EPYC).", "a search of a molecule's shapes, with the learned potential OrbMol-v2 (59 atoms): 194 s on 8 vCPUs (AMD EPYC).", "rev-vdW-DF2 relaxation of a molecule in VASP, 2 runs (59 atoms): 913 to 1,348 s each on 16 vCPUs (AMD EPYC).", "single points on a molecule, up to r²SCAN+rVV10, in VASP (59 atoms): 448 s on 16 vCPUs (AMD EPYC).", "single points on a molecule, up to PBE0, in VASP (59 atoms): 534 s on 16 vCPUs (AMD EPYC)."]}